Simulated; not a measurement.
{"formula": "La10Sn3Bi3", "space_group": "P-62m", "property": "relaxed structure and formation energy", "method": {"name": "r²SCAN", "program": "our DFT code", "known_error": "On alloys and other crystals with few anions or none in our tests, it missed measured formation enthalpies by 0.05 eV per atom and volumes by 1.5% on average. Its competing phases and elements may have used any of our builds. Put on one zero, their energies agreed within 0.13 meV per atom in nine of ten, but about one magnetic run in fifty ended in another state."}, "notes": ["A learned potential took the relaxation's first steps, and DFT finished it. No distortion of lower symmetry was looked for, except any that an order of spins or orbitals brings, so the crystal may be unstable against one.", "The hull is built from a list of measured and predicted phases of these elements, in the same method. Most of those were relaxed by a learned potential and then loosely by DFT, which in a few left the potential's cell as it was.", "Without spin–orbit coupling, which lowers free atoms of Tl, Pb, Bi and Po, the cohesive energy is too high.", "The states at the Fermi level are averaged over about 0.1 eV.", "A label such as La1 counts that element's sites, in the structure's order.", "The formation energy is relative to double hcp La, grey Sn and rhombohedral Bi.", "Our list of phases has no other structure of this formula, so none was compared.", "r²SCAN puts grey tin, the reference for Sn, about 0.1 eV per atom too far below white tin, the metal (against the real difference in Mehl et al., arXiv:2010.07168). So a metal's formation energy can be about 0.1 eV too high for each Sn atom, as our fit to measured intermetallics also finds, with a wide scatter. That changes its energy above the hull only where elemental Sn is a competing phase.", "r²SCAN can give a metal moments that are too large, or that the real one lacks, and can choose the wrong order."], "values": {"formation_energy_eV_per_atom": -0.92, "energy_above_hull_meV_per_atom": 3, "cohesive_energy_eV_per_atom": 4.42, "band_gap_eV": 0.0, "states_at_fermi_level_per_eV_per_atom": 0.59, "unenhanced_sommerfeld_coefficient_mJ_per_K2_per_mol_of_atoms": 1.4, "density_g_per_cm3": 7.08, "volume_Å3_per_atom": 34.79, "magnetic_order": "ferromagnetic", "kind_of_order_is_decided_in_this_method": true, "net_moment_μB_per_formula_unit": 6.41, "formation_energy_with_spin_orbit_eV_per_atom": -0.91, "band_gap_with_spin_orbit_eV": 0.0, "states_at_fermi_level_with_spin_orbit_per_eV_per_atom": 0.59, "dimensions_of_bonding": 3, "is_polar": false, "nearest_neighbours_Å": {"La–Bi": 3.29, "La–Sn": 3.29, "La–La": 3.35}, "neighbours": {"La1": "3 Sn (2 at 3.29 and 1 at 3.48 Å), 2 Bi at 3.63 Å and 10 La (4 at 4.02, 4 at 4.24 and 2 at 4.33 Å)", "La2": "3 Bi (2 at 3.29 and 1 at 3.47 Å), 2 Sn at 3.63 Å and 10 La (4 at 4.04, 4 at 4.24 and 2 at 4.34 Å)", "La3": "8 La (2 at 3.35 to 3.49 and 6 at 4.02 to 4.04 Å), 3 Sn at 3.45 Å and 3 Bi at 3.49 Å", "Sn": "9 La at 3.29 to 3.63 Å", "Bi": "9 La at 3.29 to 3.63 Å"}, "lowest_mixture_of_other_formulas": [{"formula": "La5Sn3", "space_group": "P6_3/mcm", "share_of_atoms": 0.5, "formation_energy_eV_per_atom": -0.832, "structure_is_from": "the Materials Project"}, {"formula": "La2Bi", "space_group": "I4/mmm", "share_of_atoms": 0.375, "formation_energy_eV_per_atom": -0.917, "structure_is_from": "the Materials Project"}, {"formula": "LaBi", "space_group": "Fm-3m", "share_of_atoms": 0.125, "formation_energy_eV_per_atom": -1.312, "structure_is_from": "the Materials Project"}], "energy_above_that_mixture_meV_per_atom": 3}, "structure": {"cell": {"a": 9.697, "c": 6.837}, "sites": [["La", "3f", 0.2576, 0, 0], ["La", "3g", 0.7414, 0, 0.5], ["La", "4h", "1/3", "2/3", 0.2446], ["Sn", "3f", 0.616, 0, 0], ["Bi", "3g", 0.3836, 0, 0.5]], "relaxed_in": "r²SCAN", "before_relaxation": {"source": "a calculated one from the Alexandria database", "space_group": "P-62m", "cell": {"a": 9.674, "c": 6.792}, "sites": [["La", "3f", 0.2498, 0, 0], ["La", "3g", 0.7498, 0, 0.5], ["La", "4h", "1/3", "2/3", 0.2467], ["Sn", "3f", 0.614, 0, 0], ["Bi", "3g", 0.3862, 0, 0.5]]}}, "notes_on_the_results": {"notes": ["The values with spin–orbit coupling rest on a further run, with no atom moved and the spins started along c. All the others leave it out. In our tests on six compounds, our DFT code and VASP differed by 0.01 eV per atom on average in the coupling's effect on the formation energy. The coupling's change in the states at the Fermi level is only rough, above all near a band's edge, since its tetrahedra aren't corrected for the bands' curvature.", "The relaxed crystal is itself among the listed phases, one from Alexandria."]}, "run_times": {"relaxation_and_ground_state": ["The learned potential PET-MAD, first guess at the structure, which DFT may not use (16 atoms): 17 s on 4 vCPUs (AMD EPYC).", "Our DFT code, r²SCAN single point, 6 runs (16 atoms): from 27 s (80 k-points, light settings) to 2.6 min (80 k-points, spin-polarised, light settings) on 4 vCPUs (AMD EPYC), summing to 9.4 min.", "Our DFT code, r²SCAN single point, 4 runs (spin-polarised): from 34 s (16 atoms, 96 k-points, light settings) to 3.5 min (32 atoms, 48 k-points, light settings) on 16 vCPUs (AMD EPYC), summing to 6.0 min.", "Our DFT code, r²SCAN relaxation, 4 runs (spin-polarised): from 95 s (16 atoms, 96 k-points, 7 steps) to 3.5 min (32 atoms, 100 k-points, 4 steps) on 16 vCPUs (AMD EPYC), summing to 11 min.", "Our DFT code, r²SCAN single point (16 atoms, 80 k-points, spin-polarised, light settings): 10 min on 16 vCPUs (AMD EPYC).", "Our DFT code, r²SCAN single point with band energies (16 atoms, 200 k-points, bands at 68 k-points, spin-polarised): 94 s on 16 vCPUs (AMD EPYC).", "Our DFT code, r²SCAN single point with density of states (16 atoms, 45 k-points, 360-point k-mesh for the density of states, spin-polarised): 52 s on 16 vCPUs (AMD EPYC).", "Our DFT code, r²SCAN+SOC single point with density of states (16 atoms, 45 k-points, 360-point k-mesh for the density of states): 3.3 min on 16 vCPUs (AMD EPYC).", "Together these used 9.4 vCPU-hours."]}}